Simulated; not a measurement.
{"formula": "Mn3Cr2Si3O12", "space_group": "Ia-3d", "property": "surface energy and band edges", "of": {"face": "(1 1 0)", "terminations": ["O, with MnSiO at 0.57 Å and O at 0.87 Å beneath it as cut", "O, with O at 0.85 Å beneath it as cut"]}, "method": {"name": "r²SCAN+U (U = 1.7 eV on Mn and 1 eV on Cr) on a slab", "program": "dft"}, "notes": ["The cut isn't flat, but goes round some atoms.", "The cut breaks 12.2 Mn–O (2.28 to 2.41 Å), 4.1 Cr–O (1.98 Å) and 4.1 Si–O (1.64 Å) bonds per nm², for the two new faces together.", "The slab's two sides differ, so its energy and stress are their means, and any pair of numbers is in the order of the terminations.", "With a U, the d or f electrons at a face may have several states, and no other was sought.", "The slab is bare and stoichiometric. A learned potential (PET-OMat) chose its cut.", "The remaining notes are on the crystal's structure and ground state.", "In our tests on oxides, the gap in r²SCAN with a U missed measured ones by 0.5 eV on average, and was about as often too wide as too narrow.", "r²SCAN+U can choose the wrong magnetic order, or give one to a crystal that really has none."], "caution": "Some of these results are doubtful; see the notes after them.", "structure": {"cell": {"a": 11.782}, "sites": [["Mn", "24c", 0.125, 0, 0.25], ["Cr", "16a", 0, 0, 0], ["Si", "24d", 0.375, 0, 0.25], ["O", "96h", 0.036, 0.0509, 0.6558]], "relaxed_in": "r²SCAN+U (U = 1.7 eV on Mn and 1 eV on Cr)", "starting_structure": "a calculated one from the Materials Project", "slab": {"atoms": 240, "thickness_A": 25.0, "surface_cell": {"a": 10.2, "b": 10.2, "gamma": 109.5}}}, "values": {"mean_surface_energy_J_per_m2": null, "ionisation_energy_eV": null, "electron_affinity_eV": null}, "ground_state": {"method": "r²SCAN+U", "program": "dft", "energy_above_hull_meV_per_atom": 14, "magnetic_order": "ferromagnetic"}, "notes_on_the_results": {"notes": ["As cut, the slab has an electric field inside, from a polar cut or from charge that passes between its sides, and it wasn't relaxed. Another termination of this face needn't have one. Such a field tilts a slab's levels, and makes its energy depend on its thickness. So its figures are unreliable, and none is given as a value."], "on_the_method": {"known_error": "None applies, since it gives no value."}}, "run_times": {"this_property": ["The learned potential PET-OMat, first guess at the structure, which DFT may not use (80 atoms): 10 s on 4 vCPUs (AMD EPYC).", "The learned potential PET-OMat, screening and relaxations of candidate slabs, 4 runs: from 10 s (at most 96 atoms) to 11 min (at most 200 atoms, 2 faces) on 16 vCPUs (Intel Xeon), summing to 18 min.", "r²SCAN+U single point, 12 runs (spin-polarised): from 22 s (80 atoms, 20 k-points) to 21 min (240 atoms, 9 k-points, cell with vacuum) on 16 vCPUs, summing to 74 min.", "r²SCAN+U single point, 2 runs (240 atoms, 36 k-points, spin-polarised, cell with vacuum): 14 to 36 min each on 32 vCPUs.", "r²SCAN+U relaxation in a fixed cell (160 atoms, 4 k-points, spin-polarised, cell with vacuum, 18 steps): 17 min on 16 vCPUs (Intel Xeon).", "r²SCAN+U relaxation in a fixed cell (240 atoms, 9 k-points, spin-polarised, cell with vacuum, 7 steps): 17 min on 32 vCPUs (Intel Xeon).", "r²SCAN+U single point with band energies, 2 runs (spin-polarised): 38 s (80 atoms, 2×2×2 k-mesh, bands at 1 k-point) and 37 min (240 atoms, 9 k-points, bands at 14 k-points, cell with vacuum) on 16 vCPUs (Intel Xeon).", "HSE06 single point (80 atoms, 2×2×2 k-mesh, spin-polarised): 48 s on 32 vCPUs (AMD EPYC).", "HSE06 single point (160 atoms, 4 k-points, spin-polarised, cell with vacuum): 31 min on 16 vCPUs (Intel Xeon).", "Together these used 84 vCPU-hours.", "These runs were for 4 cuts of its faces together."]}}